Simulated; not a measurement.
{"formula": "TlSbS2", "space_group": "P-1", "property": "an insulator's optical gap, which is its quasiparticle gap less the exciton's binding", "method": {"name": "G₀W₀ with the Wannier–Mott model, starting from the crystal as relaxed in r²SCAN+rVV10", "program": "dft", "as_run": ["Optical gap by G₀W₀, with the Wannier–Mott model in place of the Bethe–Salpeter equation, in the DFT code, from r²SCAN's states on its structure from r²SCAN+rVV10. Spin–orbit coupling, phonons and the ions' screening are left out."], "by_quantity": ["optical gap: G₀W₀ and the Wannier–Mott model, for the lowest exciton, which may be dark or indirect; with the binding by the Wannier–Mott model"], "in_general": "The lowest singlet exciton's binding energy is taken off G₀W₀'s gap from r²SCAN, which copper can make 1 eV too low. Spin–orbit coupling, phonons and the ions' screening are left out. The result missed 45 measured optical gaps above 3 eV by 0.4 eV on average, against HSE06's 0.8. It was 0.3 eV too high in d⁰ and f⁰ oxides under 5 eV, probably partly because our basis is incomplete, and averaged 0.3 too low above 5 eV. The DFT code calculates the quasiparticle levels and solves the equation. Our own scripts extrapolate both in k-points and basis, subtract the binding from the gap, and solve the Wannier–Mott model for an exciton that is too wide.", "caveats": ["No parameter was fitted to measurement, but r²SCAN is G₀W₀'s usual start here because it came nearest to measured gaps in tests, which may have included this crystal."]}, "notes": ["Optical gap by G₀W₀, with the Wannier–Mott model in place of the Bethe–Salpeter equation, in the DFT code, from r²SCAN's states on its structure from r²SCAN+rVV10. Spin–orbit coupling, phonons and the ions' screening are left out."], "caution": "Some of these results are doubtful; see the notes after them.", "structure": {"cell": {"a": 6.148, "b": 6.319, "c": 11.78, "alpha": 101.37, "beta": 97.6, "gamma": 104.03}, "sites": [["Tl", "2i", 0.0606, 0.3087, 0.1613], ["Tl", "2i", 0.3987, 0.7169, 0.5841], ["Sb", "2i", 0.095, 0.2168, 0.6556], ["Sb", "2i", 0.468, 0.7854, 0.0939], ["S", "2i", 0.0877, 0.1824, 0.4058], ["S", "2i", 0.1271, 0.2134, 0.8803], ["S", "2i", 0.4863, 0.8125, 0.8613], ["S", "2i", 0.499, 0.7795, 0.3251]], "relaxed_in": "r²SCAN+rVV10", "starting_structure": "a measured one from the Crystallography Open Database"}, "values": {"optical_gap_by_G₀W₀_and_the_Wannier–Mott_model_in_eV": "2.1 (with the binding by the Wannier–Mott model)", "energy_of_the_lowest_direct_exciton_by_G₀W₀_and_the_Wannier–Mott_model_in_eV": 2.12, "excess_of_the_least_direct_gap_over_the_band_gap_by_G₀W₀_before_the_exciton_in_eV": 0.02, "binding_energy_of_the_exciton_that_the_optical_gap_counts_in_eV": "0.05 (by the Wannier–Mott model)", "band_gap_by_G₀W₀_before_the_exciton_in_eV": 2.15, "is_found_to_have_a_dark_or_weak_lowest_exciton_with_no_bright_line_within_0.4_eV_(counted_as_no_if_its_brightness_isn't_calculated)": false}, "notes_on_the_results": {"notes": ["Band gap by G₀W₀: 2.15 eV, indirect, from a point near k = (−0.43, 0.15, 0.15) to a point near k = (−0.46, 0.06, 0.21). At their nearest, the two edges' k-points lie 0.10 Å⁻¹ apart. The least direct gap is 2.17 eV, at a point near k = (−0.44, 0.13, 0.18). Here k is in the reciprocal axes of the conventional cell.", "The bands' curvature at r²SCAN's least direct gap suggests, by its mean over directions, an exciton with a radius of 18 Å, too wide for the equation's k-meshes, so the equation wasn't tried. The Wannier–Mott model stands in, with r²SCAN's masses and an electronic permittivity of 9.19 by perturbation theory. It gives a binding energy of 0.05 eV. The model is solved variationally, with a hydrogen-like orbit that has its own radius along each axis, since a mean over directions would bind this exciton too weakly. The exciton's brightness isn't calculated.", "Optical gap: 2.10 eV, with a numerical error of about 0.07 eV. The binding energy is taken off the band gap, which lies a little under the least direct one.", "Spin–orbit coupling narrows r²SCAN's gap by 0.05 eV, which isn't included."], "on_the_method": {"caveats": ["The bands' curvature at r²SCAN's least direct gap suggests, by its mean over directions, an exciton with a radius of 18 Å, too wide for the equation's k-meshes, so the equation wasn't tried. The Wannier–Mott model stands in, with r²SCAN's masses and an electronic permittivity of 9.19 by perturbation theory. It gives a binding energy of 0.05 eV."], "uncertainty_of_the_calculation": {"optical gap": "0.07 eV"}}}, "run_times": {"this_calculation": ["G₀W₀@r²SCAN quasiparticle energies with their ground state, 3 runs (16 atoms): from 60 s (2 k-points, 1,051 bands, 100 eV screening cutoff) to 86 s (2 k-points, 1,152 bands, 105 eV screening cutoff) on 4 vCPUs (Intel Xeon), summing to 3.7 min.", "G₀W₀@r²SCAN quasiparticle energies with their ground state, 2 runs (16 atoms): 28 s (18 k-points, 1,051 bands, 100 eV screening cutoff) and 90 s (2 k-points, 4,177 bands, 260 eV screening cutoff) on 60 vCPUs (AMD EPYC).", "G₀W₀@r²SCAN quasiparticle energies with their ground state (16 atoms, 2 k-points, 2,165 bands, 165 eV screening cutoff): 22 s on 16 vCPUs (AMD EPYC).", "r²SCAN+rVV10 single point with band energies (16 atoms, 24 k-points, bands at 9 k-points): 7 s on 16 vCPUs (Intel Xeon).", "r²SCAN single point (16 atoms, 24 k-points): 8 s on 4 vCPUs (AMD EPYC).", "r²SCAN single point (16 atoms, 108 k-points): 9 s on 16 vCPUs (AMD EPYC).", "r²SCAN single point with band energies, 5 runs (16 atoms): from 7 s (24 k-points, bands at 33 k-points) to 12 s (108 k-points, bands at 53 k-points) on 16 vCPUs (AMD EPYC), summing to 45 s.", "r²SCAN single point with band energies, 2 runs (16 atoms, 24 k-points): 16 s (bands at 5 k-points) and 21 s (bands at 15 k-points) on 4 vCPUs (Intel Xeon).", "r²SCAN DFPT permittivity and Born charges with their ground state (16 atoms, 64 k-points, 240-point k-mesh for the field's response in a reduced basis): 4.4 min on 16 vCPUs (AMD EPYC).", "r²SCAN+SOC single point with band energies (16 atoms, 24 k-points, with a search for the band edges over many further k-points): 28 s on 16 vCPUs (AMD EPYC).", "Together these used 3.9 vCPU-hours."]}}